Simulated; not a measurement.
{"material": "amorphous Ta₀.₉La₀.₁O₂.₄ on Si", "family": "amorphous insulators on silicon, germanium and other cubic channels", "design": {"channel": "Si", "host": "Ta", "guest": "La", "share": 0.1, "nitrogen": 0}, "what": "one periodic stack of amorphous Ta₀.₉La₀.₁O₂.₄ and Si(001), with two interfaces", "formula": "La3Ta27O88Si88", "method": "A stack is periodic, with two abrupt interfaces on Si(001), and has no native oxide, interlayer, hydrogen or fixed charge. The insulator has just enough extra anions to take the electrons of the faces' cut bonds. The insulator was melted and quenched between the faces by the learned potential PET-MAD, with every mass set to 25 u, under restraints that keep the channel whole, its back bonds free of anions, the anions apart and the film unpolarised. Then r²SCAN relaxed it for up to about eight steps at one k-point, with the channel's inner planes held, and lined up the two sides by the potentials at their atoms. The insulator's edges are medians over 6 cells of the glass alone, which PET-MAD quenched and r²SCAN relaxed. They are from PBE0 with 1/ε∞ of exact exchange, in one snapshot of PET-MAD's zero-point and 300 K vibrations. The channel's edges are HSE06's at r²SCAN's lattice, with the valence edge raised as spin–orbit coupling raises r²SCAN's. The code is our DFT code, but for the channel's lattice and spin–orbit shift and the glass's ε∞, which are VASP's.", "check_against_measurements": {"summary": "This method failed its check, against internal photoemission from one group on 12 channels and photoemission from seven groups on silicon. Between channels, a change in the insulator's conduction edge over the channel's valence edge was 0.68 eV off (root mean square), where 0.5 was allowed and predicting no change gives 0.70. A change of insulator was 0.69 eV off for electrons, against 0.64, and 0.87 for holes, against 0.92. Without silica, both were about twice as far off as predicting no change. Against internal photoemission, the conduction edges of insulators other than silica lay 0.5 eV too low on silicon, on average, and 0.5 eV too high on germanium. Barriers for holes were 0.7 eV too high on average, and Al₂O₃'s and HfO₂'s on silicon 0.9 to 2.3 eV too high. Nine of the alloy channels weren't compared, SiGe among them. The channel's gap, which the barrier for electrons subtracts, is unchecked, as are the density, the permittivity and the bonds.", "properties": {}}, "caveats": ["The potential feels no long-range field, and it sets where the ions near the interface end up, and so the interface's dipole. Melting eight pairs again in r²SCAN moved their mean barriers by up to 0.7 eV, and the standard errors leave that out.", "A stack has a gap if r²SCAN gives it over 0.3 eV at its one k-point. The others are averaged in, and the mean is unsound if they are the majority.", "By our own rule, a cell is partly crystallised if its cations' strongest Bragg peak is over half a perfect crystal's. Glassy ones have 0.15 to 0.4 of it, and some lie between.", "The hybrid's gaps of these glasses can miss those of real films by about 2 eV either way. Silica's is 9.9 eV against a measured 8.9 (Afanas'ev and Stesmans, 2000)."], "against_photoemission": "This very pair wasn't compared. In the check's Ta₂O₅ on Si, the barrier for holes is 0.53 eV above one group's measured value. This design may miss by another amount.", "this_stack": {"electron_barrier_ev": 0.667, "hole_barrier_ev": 3.788, "r2scan_gap_at_one_k_point_ev": 0.068}, "mean_of_all_stacks": {"electron_barrier_ev": 0.774, "hole_barrier_ev": 3.682, "percent_with_a_gap": 90.0}, "partly_crystallised": false, "strongest_bragg_peak_of_the_cations": 0.245, "mean_atom_of_the_channel_faces": {"bonds_to_insulator_anions": 2.062, "bonds_to_insulator_cations": 0.0, "bonds_along_the_face": 0.0, "share_with_under_four_bonds": 0.0}, "largest_force_left_ev_angstrom": 0.06, "quench_ps": 14.1, "structure_from_learned_potential": {"lattice_angstrom": [[10.88, 0.0, 0.0], [0.0, 10.88, 0.0], [0.0, 0.0, 30.962]], "sites_fractional": [["Si", 0.9818, 0.9794, 0.4402], ["Si", 0.2731, 0.2652, 0.4449], ["Si", 0.0332, 0.5291, 0.4413], ["Si", 0.2472, 0.7258, 0.4363], ["Si", 0.5311, 0.0313, 0.4345], ["Si", 0.7521, 0.1882, 0.4603], ["Si", 0.4714, 0.4798, 0.4434], ["Si", 0.7797, 0.7691, 0.4435], ["Si", 0.1279, 0.372, 0.4003], ["Si", 0.3727, 0.1273, 0.3964], ["Si", 0.1291, 0.8729, 0.3983], ["Si", 0.3771, 0.6135, 0.3926], ["Si", 0.6132, 0.3884, 0.3957], ["Si", 0.8723, 0.1248, 0.399], ["Si", 0.6347, 0.8735, 0.3975], ["Si", 0.883, 0.6295, 0.3976], ["Si", 0.9986, 0.2508, 0.3547], ["Si", 0.2493, 1.0, 0.3528], ["Si", 0.0039, 0.7526, 0.3518], ["Si", 0.2465, 0.4932, 0.351], ["Si", 0.4998, 0.2527, 0.3522], ["Si", 0.7521, 0.0011, 0.3518], ["Si", 0.5032, 0.7508, 0.353], ["Si", 0.753, 0.5024, 0.354], ["Si", 0.125, 0.125, 0.3075], ["Si", 0.375, 0.375, 0.3075], ["Si", 0.125, 0.625, 0.3075], ["Si", 0.375, 0.875, 0.3075], ["Si", 0.625, 0.125, 0.3075], ["Si", 0.875, 0.375, 0.3075], ["Si", 0.625, 0.625, 0.3075], ["Si", 0.875, 0.875, 0.3075], ["Si", 0.0, 0.0, 0.2635], ["Si", 0.25, 0.25, 0.2635], ["Si", 0.0, 0.5, 0.2635], ["Si", 0.25, 0.75, 0.2635], ["Si", 0.5, 0.0, 0.2635], ["Si", 0.75, 0.25, 0.2635], ["Si", 0.5, 0.5, 0.2635], ["Si", 0.75, 0.75, 0.2635], ["Si", 0.125, 0.375, 0.2196], ["Si", 0.375, 0.125, 0.2196], ["Si", 0.125, 0.875, 0.2196], ["Si", 0.375, 0.625, 0.2196], ["Si", 0.625, 0.375, 0.2196], ["Si", 0.875, 0.125, 0.2196], ["Si", 0.625, 0.875, 0.2196], ["Si", 0.875, 0.625, 0.2196], ["Si", 0.0, 0.25, 0.1757], ["Si", 0.25, 0.0, 0.1757], ["Si", 0.0, 0.75, 0.1757], ["Si", 0.25, 0.5, 0.1757], ["Si", 0.5, 0.25, 0.1757], ["Si", 0.75, 0.0, 0.1757], ["Si", 0.5, 0.75, 0.1757], ["Si", 0.75, 0.5, 0.1757], ["Si", 0.125, 0.125, 0.1318], ["Si", 0.375, 0.375, 0.1318], ["Si", 0.125, 0.625, 0.1318], ["Si", 0.375, 0.875, 0.1318], ["Si", 0.625, 0.125, 0.1318], ["Si", 0.875, 0.375, 0.1318], ["Si", 0.625, 0.625, 0.1318], ["Si", 0.875, 0.875, 0.1318], ["Si", 0.9957, 0.0008, 0.0866], ["Si", 0.2545, 0.2461, 0.0883], ["Si", 0.0023, 0.4991, 0.0879], ["Si", 0.2486, 0.7479, 0.0855], ["Si", 0.5008, 0.9967, 0.087], ["Si", 0.7518, 0.2456, 0.0876], ["Si", 0.4909, 0.5052, 0.0887], ["Si", 0.7485, 0.7505, 0.0893], ["Si", 0.1312, 0.3743, 0.0456], ["Si", 0.3742, 0.1157, 0.0428], ["Si", 0.1174, 0.8697, 0.0427], ["Si", 0.3653, 0.6182, 0.039], ["Si", 0.6142, 0.3703, 0.0505], ["Si", 0.866, 0.1184, 0.0395], ["Si", 0.6209, 0.8661, 0.0434], ["Si", 0.8712, 0.623, 0.0469], ["Si", 0.0268, 0.2288, 0.0057], ["Si", 0.2242, 0.0126, 0.9999], ["Si", 0.9683, 0.7633, 0.0009], ["Si", 0.2683, 0.4631, 0.9936], ["Si", 0.4838, 0.2634, 0.0035], ["Si", 0.7563, 0.9647, 0.9961], ["Si", 0.5211, 0.7171, 0.9997], ["Si", 0.721, 0.5115, 0.0102], ["O", 0.144, 0.6292, 0.4622], ["O", 0.6794, 0.268, 0.6261], ["O", 0.5955, 0.4806, 0.6654], ["O", 0.8086, 0.181, 0.9419], ["O", 0.4183, 0.3214, 0.6423], ["O", 0.143, 0.3132, 0.8745], ["O", 0.4004, 0.6296, 0.745], ["O", 0.7586, 0.3285, 0.475], ["O", 0.0738, 0.0384, 0.5667], ["O", 0.6131, 0.1537, 0.4448], ["O", 0.0197, 0.6929, 0.9579], ["O", 0.3148, 0.4065, 0.8211], ["O", 0.7156, 0.3182, 0.7115], ["Ta", 0.25, 0.4495, 0.8815], ["O", 0.1099, 0.2161, 0.7907], ["Ta", 0.4748, 0.0966, 0.7413], ["O", 0.5602, 0.1134, 0.6891], ["O", 0.2304, 0.2066, 0.4915], ["Ta", 0.1899, 0.0652, 0.7734], ["O", 0.5713, 0.7358, 0.6772], ["O", 0.386, 0.4277, 0.5583], ["O", 0.6762, 0.9899, 0.9513], ["O", 0.502, 0.1365, 0.8784], ["O", 0.1941, 0.045, 0.8384], ["Ta", 0.0013, 0.6544, 0.8981], ["Ta", 0.0455, 0.1776, 0.852], ["Ta", 0.216, 0.0917, 0.5386], ["O", 0.5989, 0.0915, 0.7839], ["O", 0.1286, 0.5781, 0.8661], ["O", 0.3785, 0.5977, 0.8822], ["O", 0.3644, 0.0205, 0.5597], ["Ta", 0.5887, 0.6137, 0.6306], ["Ta", 0.5229, 0.7424, 0.7349], ["O", 0.2536, 0.9635, 0.9506], ["Ta", 0.8442, 0.2974, 0.6161], ["O", 0.8416, 0.428, 0.5799], ["O", 0.0016, 0.6854, 0.5599], ["O", 0.8656, 0.8648, 0.9852], ["O", 0.9289, 0.6876, 0.7939], ["Ta", 0.2952, 0.3688, 0.6045], ["O", 0.5541, 0.2084, 0.962], ["Ta", 0.3905, 0.8913, 0.5155], ["O", 0.225, 0.9439, 0.5041], ["Ta", 0.4599, 0.7395, 0.8903], ["O", 0.4254, 0.616, 0.6126], ["O", 0.9001, 0.16, 0.6642], ["O", 0.2694, 0.6397, 0.5374], ["Ta", 0.7384, 0.3538, 0.8366], ["O", 0.7933, 0.2481, 0.7931], ["Ta", 0.8639, 0.346, 0.9283], ["O", 0.7263, 0.0903, 0.8615], ["Ta", 0.0402, 0.7621, 0.7566], ["O", 0.0826, 0.4248, 0.7291], ["O", 0.1454, 0.8875, 0.777], ["Ta", 0.1092, 0.5764, 0.5339], ["O", 0.1365, 0.4564, 0.5732], ["O", 0.9343, 0.8426, 0.7228], ["O", 0.459, 0.2842, 0.73], ["O", 0.8591, 0.7228, 0.8738], ["La", 0.9192, 0.2814, 0.732], ["O", 0.0609, 0.0683, 0.7249], ["O", 0.0154, 0.0472, 0.4867], ["O", 0.3527, 0.8667, 0.8752], ["O", 0.6106, 0.558, 0.57], ["Ta", 0.4306, 0.2552, 0.8429], ["O", 0.6521, 0.6893, 0.7701], ["Ta", 0.5789, 0.2932, 0.6787], ["O", 0.9923, 0.4959, 0.4926], ["O", 0.8834, 0.8733, 0.457], ["O", 0.9417, 0.4001, 0.6604], ["O", 0.6072, 0.7257, 0.8591], ["Ta", 0.9244, 0.0105, 0.694], ["O", 0.3705, 0.3754, 0.4576], ["O", 0.2249, 0.4867, 0.9439], ["O", 0.1178, 0.6492, 0.7205], ["O", 0.3017, 0.0629, 0.7273], ["Ta", 0.6538, 0.1361, 0.9173], ["O", 0.3578, 0.1559, 0.7962], ["O", 0.7813, 0.0959, 0.5013], ["O", 0.0032, 0.3064, 0.9612], ["O", 0.8839, 0.1749, 0.5757], ["O", 0.8126, 0.0508, 0.7376], ["La", 0.3055, 0.4333, 0.7485], ["O", 0.9227, 0.5036, 0.9072], ["O", 0.4998, 0.9825, 0.4837], ["O", 0.1265, 0.1237, 0.9935], ["Ta", 0.7597, 0.7071, 0.8217], ["O", 0.4804, 0.9049, 0.7455], ["Ta", 0.066, 0.5172, 0.6761], ["O", 0.6265, 0.6132, 0.9897], ["O", 0.3497, 0.7756, 0.4702], ["O", 0.7646, 0.5179, 0.8255], ["O", 0.9048, 0.2884, 0.8653], ["O", 0.7604, 0.8789, 0.8085], ["Ta", 0.9111, 0.0391, 0.538], ["O", 0.6923, 0.3294, 0.8961], ["O", 0.9395, 0.068, 0.8191], ["O", 0.9956, 0.654, 0.6447], ["Ta", 0.9033, 0.7653, 0.6075], ["O", 0.3832, 0.3375, 0.8945], ["O", 0.0678, 0.0772, 0.9018], ["Ta", 0.1937, 0.9498, 0.8925], ["O", 0.7522, 0.6992, 0.6179], ["O", 0.2143, 0.4629, 0.6544], ["La", 0.7588, 0.5045, 0.5134], ["O", 0.9235, 0.9028, 0.6438], ["O", 0.0963, 0.8176, 0.8879], ["Ta", 0.7666, 0.0521, 0.8031], ["O", 0.5116, 0.5432, 0.49], ["O", 0.8636, 0.8891, 0.5612], ["O", 0.4767, 0.7706, 0.5474], ["O", 0.3804, 0.3644, 0.9902], ["O", 0.5682, 0.3374, 0.8217], ["O", 0.7377, 0.6972, 0.4859], ["Ta", 0.4451, 0.5941, 0.5465], ["O", 0.235, 0.2213, 0.5852], ["O", 0.4809, 0.7597, 0.9501], ["O", 0.7797, 0.4301, 0.972]]}, "structure_after_r2scan": {"lattice_angstrom": [[10.88, 0.0, 0.0], [0.0, 10.88, 0.0], [0.0, 0.0, 30.962]], "sites_fractional": [["Si", 0.9797, 0.9737, 0.4373], ["Si", 0.2771, 0.2692, 0.4435], ["Si", 0.0328, 0.5295, 0.4397], ["Si", 0.2449, 0.7282, 0.4349], ["Si", 0.5366, 0.0281, 0.4342], ["Si", 0.7569, 0.1851, 0.4605], ["Si", 0.4805, 0.4786, 0.4369], ["Si", 0.7798, 0.7617, 0.4392], ["Si", 0.1291, 0.3723, 0.3997], ["Si", 0.3758, 0.1256, 0.3972], ["Si", 0.131, 0.8747, 0.3965], ["Si", 0.3773, 0.6174, 0.392], ["Si", 0.6317, 0.3766, 0.3959], ["Si", 0.8733, 0.1237, 0.3986], ["Si", 0.6349, 0.8716, 0.3957], ["Si", 0.8828, 0.6236, 0.3945], ["Si", 0.9988, 0.2506, 0.3543], ["Si", 0.252, 0.0018, 0.3522], ["Si", 0.0047, 0.752, 0.351], ["Si", 0.2473, 0.4948, 0.3506], ["Si", 0.5021, 0.2549, 0.3524], ["Si", 0.7525, 0.0017, 0.3513], ["Si", 0.5027, 0.7514, 0.3517], ["Si", 0.7498, 0.5007, 0.3516], ["Si", 0.125, 0.125, 0.3075], ["Si", 0.375, 0.375, 0.3075], ["Si", 0.125, 0.625, 0.3075], ["Si", 0.375, 0.875, 0.3075], ["Si", 0.625, 0.125, 0.3075], ["Si", 0.875, 0.375, 0.3075], ["Si", 0.625, 0.625, 0.3075], ["Si", 0.875, 0.875, 0.3075], ["Si", 0.0, 0.0, 0.2635], ["Si", 0.25, 0.25, 0.2635], ["Si", 0.0, 0.5, 0.2635], ["Si", 0.25, 0.75, 0.2635], ["Si", 0.5, 0.0, 0.2635], ["Si", 0.75, 0.25, 0.2635], ["Si", 0.5, 0.5, 0.2635], ["Si", 0.75, 0.75, 0.2635], ["Si", 0.125, 0.375, 0.2196], ["Si", 0.375, 0.125, 0.2196], ["Si", 0.125, 0.875, 0.2196], ["Si", 0.375, 0.625, 0.2196], ["Si", 0.625, 0.375, 0.2196], ["Si", 0.875, 0.125, 0.2196], ["Si", 0.625, 0.875, 0.2196], ["Si", 0.875, 0.625, 0.2196], ["Si", 0.0, 0.25, 0.1757], ["Si", 0.25, 0.0, 0.1757], ["Si", 0.0, 0.75, 0.1757], ["Si", 0.25, 0.5, 0.1757], ["Si", 0.5, 0.25, 0.1757], ["Si", 0.75, 0.0, 0.1757], ["Si", 0.5, 0.75, 0.1757], ["Si", 0.75, 0.5, 0.1757], ["Si", 0.125, 0.125, 0.1318], ["Si", 0.375, 0.375, 0.1318], ["Si", 0.125, 0.625, 0.1318], ["Si", 0.375, 0.875, 0.1318], ["Si", 0.625, 0.125, 0.1318], ["Si", 0.875, 0.375, 0.1318], ["Si", 0.625, 0.625, 0.1318], ["Si", 0.875, 0.875, 0.1318], ["Si", 0.9955, 0.0024, 0.0863], ["Si", 0.254, 0.2474, 0.0878], ["Si", 0.0018, 0.5005, 0.0877], ["Si", 0.2486, 0.7495, 0.0852], ["Si", 0.5004, 0.998, 0.0867], ["Si", 0.7512, 0.2473, 0.0872], ["Si", 0.4916, 0.5058, 0.0885], ["Si", 0.7486, 0.7514, 0.0889], ["Si", 0.1323, 0.3784, 0.0449], ["Si", 0.3759, 0.1191, 0.0418], ["Si", 0.1196, 0.8741, 0.0419], ["Si", 0.3688, 0.6232, 0.0382], ["Si", 0.6168, 0.3744, 0.0493], ["Si", 0.8682, 0.1236, 0.0384], ["Si", 0.6231, 0.8703, 0.0427], ["Si", 0.8739, 0.6271, 0.0458], ["Si", 0.0292, 0.2338, 0.0042], ["Si", 0.224, 0.0191, 0.9989], ["Si", 0.9705, 0.7699, 0.0002], ["Si", 0.2724, 0.4682, 0.9943], ["Si", 0.4847, 0.2691, 0.003], ["Si", 0.7607, 0.9689, 0.996], ["Si", 0.5252, 0.7226, 0.9985], ["Si", 0.722, 0.5184, 0.0094], ["O", 0.1385, 0.6336, 0.458], ["O", 0.6891, 0.2727, 0.6248], ["O", 0.6066, 0.4921, 0.6626], ["O", 0.814, 0.1919, 0.9401], ["O", 0.4358, 0.3347, 0.6403], ["O", 0.1466, 0.3302, 0.8729], ["O", 0.4083, 0.646, 0.7455], ["O", 0.7712, 0.3192, 0.4804], ["O", 0.0892, 0.0517, 0.5624], ["O", 0.6161, 0.1497, 0.4468], ["O", 0.0253, 0.7035, 0.9563], ["O", 0.3212, 0.4219, 0.821], ["O", 0.731, 0.3336, 0.7087], ["Ta", 0.2562, 0.4655, 0.8824], ["O", 0.1182, 0.2327, 0.7895], ["Ta", 0.4813, 0.1111, 0.7406], ["O", 0.5697, 0.1266, 0.6887], ["O", 0.2334, 0.2272, 0.4925], ["Ta", 0.1951, 0.0797, 0.7719], ["O", 0.5565, 0.7444, 0.6723], ["O", 0.3916, 0.4236, 0.5525], ["O", 0.6827, 0.9986, 0.9507], ["O", 0.5103, 0.1492, 0.8767], ["O", 0.2027, 0.0632, 0.8377], ["Ta", 0.0047, 0.6677, 0.8969], ["Ta", 0.0529, 0.1936, 0.851], ["Ta", 0.2346, 0.1102, 0.5398], ["O", 0.6054, 0.1044, 0.7827], ["O", 0.1336, 0.5926, 0.8651], ["O", 0.3837, 0.6086, 0.8812], ["O", 0.3713, 0.0186, 0.5612], ["Ta", 0.5801, 0.62, 0.6274], ["Ta", 0.5277, 0.758, 0.7319], ["O", 0.2541, 0.9698, 0.9492], ["Ta", 0.8551, 0.3004, 0.6153], ["O", 0.8505, 0.4316, 0.5793], ["O", 0.004, 0.6847, 0.5618], ["O", 0.8685, 0.8698, 0.9824], ["O", 0.9323, 0.7043, 0.7912], ["Ta", 0.3114, 0.3876, 0.6045], ["O", 0.5569, 0.2169, 0.9609], ["Ta", 0.3932, 0.897, 0.5145], ["O", 0.2487, 0.9822, 0.4961], ["Ta", 0.4649, 0.7517, 0.8889], ["O", 0.4163, 0.5908, 0.61], ["O", 0.9135, 0.1681, 0.6634], ["O", 0.266, 0.6265, 0.5328], ["Ta", 0.7439, 0.368, 0.8355], ["O", 0.7936, 0.2627, 0.7911], ["Ta", 0.8691, 0.359, 0.9274], ["O", 0.7331, 0.1009, 0.8609], ["Ta", 0.0577, 0.7707, 0.7575], ["O", 0.0898, 0.4333, 0.7289], ["O", 0.1608, 0.9004, 0.7765], ["Ta", 0.1048, 0.5708, 0.535], ["O", 0.1392, 0.4575, 0.576], ["O", 0.9649, 0.8526, 0.7197], ["O", 0.4698, 0.3002, 0.728], ["O", 0.8619, 0.7329, 0.8718], ["La", 0.9327, 0.2882, 0.7321], ["O", 0.0645, 0.0821, 0.7254], ["O", 0.0167, 0.0355, 0.4841], ["O", 0.3556, 0.8768, 0.8737], ["O", 0.6073, 0.5667, 0.5663], ["Ta", 0.4363, 0.2687, 0.8427], ["O", 0.6644, 0.7101, 0.7646], ["Ta", 0.5918, 0.3037, 0.6777], ["O", 0.9946, 0.4941, 0.4913], ["O", 0.8837, 0.8652, 0.4521], ["O", 0.9563, 0.4061, 0.6587], ["O", 0.6091, 0.7402, 0.8552], ["Ta", 0.9274, 0.0173, 0.6936], ["O", 0.3798, 0.3757, 0.4525], ["O", 0.2292, 0.4973, 0.9441], ["O", 0.1321, 0.6548, 0.7216], ["O", 0.3069, 0.0811, 0.726], ["Ta", 0.6598, 0.1457, 0.9177], ["O", 0.3665, 0.1714, 0.7947], ["O", 0.7875, 0.087, 0.5004], ["O", 0.0068, 0.3144, 0.9598], ["O", 0.8923, 0.1792, 0.5742], ["O", 0.815, 0.0554, 0.7358], ["La", 0.3118, 0.4502, 0.7492], ["O", 0.9273, 0.5148, 0.9048], ["O", 0.5168, 0.9672, 0.4829], ["O", 0.1272, 0.1294, 0.9896], ["Ta", 0.7628, 0.72, 0.8195], ["O", 0.4863, 0.9214, 0.7422], ["Ta", 0.0748, 0.5258, 0.6759], ["O", 0.6283, 0.6176, 0.987], ["O", 0.3374, 0.7773, 0.4723], ["O", 0.7661, 0.5325, 0.8227], ["O", 0.9094, 0.3022, 0.8633], ["O", 0.7677, 0.894, 0.808], ["Ta", 0.9205, 0.0409, 0.5364], ["O", 0.6981, 0.3405, 0.8946], ["O", 0.9468, 0.0881, 0.815], ["O", 0.9969, 0.6642, 0.6469], ["Ta", 0.9015, 0.7682, 0.608], ["O", 0.3853, 0.3478, 0.8943], ["O", 0.0703, 0.0893, 0.8995], ["Ta", 0.1971, 0.9614, 0.8909], ["O", 0.7491, 0.7022, 0.6147], ["O", 0.2253, 0.4742, 0.6556], ["La", 0.7591, 0.5011, 0.5128], ["O", 0.904, 0.9093, 0.6439], ["O", 0.0963, 0.8321, 0.8843], ["Ta", 0.7725, 0.0657, 0.8034], ["O", 0.5136, 0.5448, 0.4849], ["O", 0.8785, 0.8897, 0.56], ["O", 0.461, 0.7666, 0.549], ["O", 0.3809, 0.3669, 0.9873], ["O", 0.5723, 0.3519, 0.8211], ["O", 0.7392, 0.6891, 0.4817], ["Ta", 0.4443, 0.5907, 0.54], ["O", 0.2535, 0.2359, 0.5872], ["O", 0.4873, 0.7696, 0.9488], ["O", 0.7832, 0.4407, 0.9703]]}, "definitions": "The barrier for holes is the channel's valence edge less the insulator's, and that for electrons is the insulator's conduction edge less the channel's. By our own rule, the glass's valence edge passes over one filled level for every 20 anions, which in oxides usually puts it 0.2 to 0.7 eV under the highest, and with nitrogen can put it further. Its conduction edge passes over up to as many empty levels that are spread over fewer than ten atoms.", "run_times": ["r²SCAN and HSE06 on the channel's crystal in our DFT code (8 atoms): 26 s on 16 vCPUs (Intel Xeon).", "melt, quench and vibrations of the glass with PET-MAD, 6 runs (102 atoms): 1,970 to 2,643 s each on 4 vCPUs (AMD EPYC).", "r²SCAN relaxation of the glass in our DFT code, 6 runs (102 atoms): 142 to 890 s each on 16 vCPUs (AMD EPYC, Intel Xeon).", "levels of the glass in our DFT code, once with HSE06 and twice with dielectric-dependent PBE0, 6 runs (102 atoms): 246 to 553 s each on 16 vCPUs (AMD EPYC).", "melt and quench of the insulator on the channel with PET-MAD, 10 runs (206 atoms): 891 to 1,404 s each on 16 vCPUs (AMD EPYC).", "r²SCAN relaxation of the stack in our DFT code, 10 runs (206 atoms): 92 to 307 s each on 16 vCPUs (AMD EPYC, Intel Xeon)."]}